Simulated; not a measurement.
{"formula": "K3YF6", "space_group": "P2_1/c", "property": "the electronic and static permittivities, Born charges and optical vibrations at Γ", "method": {"name": "the dielectric response, starting from the crystal as relaxed in r²SCANh", "program": "our DFT code", "run_in": "r²SCANh", "as_run": ["Our DFT code calculated the response to a field and the vibrations at Γ by perturbation theory in r²SCANh, for the relaxed crystal. The force constants come from a coarser k-mesh than usual, and are corrected by the change that r²SCAN shows between the two."], "by_quantity": ["birefringence: r²SCANh, of the electrons alone, at long wavelengths; in size", "refractive index: r²SCANh, of the electrons alone, at long wavelengths"], "in_general": "Perturbation theory gives the electronic permittivity and, except in most magnets, the Born charges. Where it can't take the ground state's functional, another stands in. Harmonic vibrations give the ions' part. Against measurements, r²SCAN's electronic permittivity was typically 5% off (HSE06's 2%), at worst 31% high or 66% low, and the top frequency 3%. Across 120 crystals, r²SCAN's static permittivity was typically 4% off below 20, and 21% above. Our DFT code gives the electrons' response and force constants. A repeat uses VASP. Our own scripts take slopes where runs give only forces or Berry phases, impose symmetry and sum rules, find the modes, and apply Gonze and Lee's formulas."}, "notes": ["Our DFT code calculated the response to a field and the vibrations at Γ by perturbation theory in r²SCANh, for the relaxed crystal. The force constants come from a coarser k-mesh than usual, and are corrected by the change that r²SCAN shows between the two."], "structure": {"cell": {"a": 6.285, "b": 6.558, "c": 10.807, "beta": 124.18}, "sites": [["K", "2a", 0, 0, 0], ["K", "4e", 0.2225, 0.0552, 0.7427], ["Y", "2d", 0.5, 0, 0.5], ["F", "4e", 0.1708, 0.1788, 0.4494], ["F", "4e", 0.2507, 0.733, 0.4226], ["F", "4e", 0.3967, 0.064, 0.2755]], "relaxed_in": "r²SCANh", "starting_structure": "a calculated one from the Materials Project"}, "values": {"electronic_permittivity": 1.91, "static_permittivity": 9.4, "refractive_index": 1.383, "birefringence": 0.007, "lowest_optical_vibration_at_Γ_in_cm⁻¹": 37, "highest_vibration_at_Γ_without_the_longitudinal_shift_in_cm⁻¹": 468, "highest_vibration_at_Γ_with_the_longitudinal_shift_in_cm⁻¹": 474}, "notes_on_the_results": {"notes": ["Electronic permittivity ε∞, with the ions held: 1.91 along b, and from 1.90 to 1.92 in the plane of a and c, with a mean of 1.91. Well below the gap and above the vibrations, the mean gives a refractive index of 1.383, and the birefringence is 0.007.", "Born charges in e, as means over directions: K1 +1.18, K2 +1.15, Y +3.35, F1 −1.14 (principal values −1.61, −0.92 and −0.89), F2 −1.14 (principal values −1.64, −0.91 and −0.86), F3 −1.14 (principal values −1.59, −0.98 and −0.84).", "Static permittivity, with the ions free and the cell held: 7.12 along b, and from 6.15 to 14.8 in the plane of a and c, with a mean of 9.35. Of the 7.44 that the ions add to the mean, 3.08 comes from the vibration at 45 cm⁻¹ (kinetic energy 59% F, 22% K and 20% Y). The lowest vibration that adds 0.1 or more is at 37 cm⁻¹ (53% F, 27% Y and 19% K), and adds 0.48. The polar vibrations' mean frequency, weighted by what each adds and taken over inverse squares, is 59 cm⁻¹.", "Optical vibrations at Γ, without the longitudinal shift, run from 37 to 468 cm⁻¹, and number 57. The lowest one's kinetic energy is 53% F, 27% Y and 19% K, and the highest one's 100% F. With the field that a long polar wave brings, the highest frequency in any direction is 474 cm⁻¹, and that vibration's kinetic energy is 70% F and 26% Y."]}, "run_times": {"this_calculation": ["Our DFT code, r²SCANh DFPT Γ-point phonons with their ground state (20 atoms, 12 k-points): 26 min on 16 vCPUs (AMD EPYC).", "Our DFT code, r²SCAN DFPT Γ-point phonons with their ground state, 2 runs (20 atoms): 19 s (12 k-points) and 24 s (24 k-points) on 16 vCPUs (AMD EPYC).", "Our DFT code, r²SCANh single point (20 atoms, 8 k-points): 11 s on 16 vCPUs (AMD EPYC).", "Our DFT code, r²SCANh DFPT permittivity and Born charges with their ground state (20 atoms, 8 k-points): 3.8 min on 16 vCPUs (AMD EPYC).", "Together these used 8.2 vCPU-hours."]}}